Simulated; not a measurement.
{"formula": "NaHgRhF6", "space_group": "P-31c", "property": "band gap", "method": {"name": "HSE06, without phonons or spin–orbit coupling, but for the values that name the coupling", "program": "dft", "known_error": "In our tests on 13 compounds of Ru, Rh or Os without moments, to which it gave under 2.3 eV, HSE06's gap was always wider than the measured one, by 0.35 eV on average."}, "notes": ["If this gap lies between the filled and the empty d levels of Rh, excitations within that shell can absorb light far below it.", "HSE06's band edges were sought on its k-mesh, at points where the ground state's bands lie at or near their edges, and where its own levels pointed to a narrower gap. So a place that symmetry doesn't fix is usually taken from those bands, and is only rough.", "The change that spin–orbit coupling makes to the gap is from HSE06 made self-consistent with it.", "Coordinates of k are in the reciprocal axes of the conventional cell."], "structure": {"cell": {"a": 5.542, "c": 9.368}, "sites": [["Na", "2c", "1/3", "2/3", 0.25], ["Hg", "2b", 0, 0, 0], ["Rh", "2d", "2/3", "1/3", 0.25], ["F", "12i", 0.0352, 0.371, 0.6318]], "relaxed_in": "r²SCAN", "starting_structure": "a calculated one from the Alexandria database"}, "values": {"band_gap_eV": 3.35, "gap_type": "indirect", "valence_top_at": "Γ", "conduction_bottom_at": "near k = (0.66, −0.33, 0.31)", "least_direct_gap_eV": 3.4, "least_direct_gap_at": "near k = (0.65, −0.3, 0.34)", "band_gap_with_spin_orbit_eV": 3.26, "least_direct_gap_with_spin_orbit_eV": 3.3}, "ground_state": {"method": "r²SCAN", "program": "dft", "energy_above_hull_meV_per_atom": 11, "band_gap_eV": 1.63, "band_gap_with_spin_orbit_eV": 1.53, "magnetic_order": "none"}, "run_times": {"this_property": ["HSE06 single point with band energies, 2 runs (18 atoms): 27 s (18 k-points, bands at 2 k-points) and 42 s (48 k-points, bands at 5 k-points) on 16 vCPUs (Intel Xeon).", "HSE06+SOC single point with band energies (18 atoms, 18 k-points, bands at 2 k-points): 73 s on 32 vCPUs (AMD EPYC).", "Together these used 57 vCPU-minutes."]}}